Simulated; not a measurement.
{"formula": "Zn2Si2As3P", "space_group": "C2", "property": "point defect", "of": {"defect": "As vacancy", "site": ["As", "4c", 0.2499, 0.7599, 0.2611]}, "method": {"name": "DD-RSH-CAM supercell at one k-point, with the atoms held where r²SCAN left them after a search in PBEsol, and corrected for its size", "program": "VASP 6.6.1, with our DFT code for the band gap and the permittivities, and pydefect 0.10.1 for the correction", "known_error": "Seven anion vacancies' levels were 0.2 eV from measured ones on average."}, "notes": ["Only the nearest neighbours are listed, so longer bonds may be left out.", "The remaining notes are on the crystal's structure and ground state.", "The gap in r²SCAN is typically 20 to 30% too narrow, by our tests."], "caution": "Some of these results are doubtful; see the notes after them.", "structure": {"cell": {"a": 12.112, "b": 5.557, "c": 5.537, "beta": 116.85}, "sites": [["Zn", "4c", 0.1212, 0, 0.8621], ["Si", "4c", 0.1232, 0.514, 0.3786], ["As", "2a", 0, 0.2726, 0], ["As", "4c", 0.2499, 0.7599, 0.2611], ["P", "2b", 0, 0.74, 0.5]], "relaxed_in": "r²SCAN", "starting_structure": "a calculated one from the Materials Project"}, "values": {"host_band_gap_eV": 1.8, "stable_charges": [1, 0, -1], "transition_levels": [{"charges": "+1/0", "above_valence_band_eV": 0.64, "below_conduction_band_eV": 1.16}, {"charges": "0/-1", "above_valence_band_eV": 0.72, "below_conduction_band_eV": 1.07}]}, "ground_state": {"method": "r²SCAN", "program": "our DFT code", "energy_above_hull_meV_per_atom": 4, "magnetic_order": "none"}, "notes_on_the_results": {"notes": ["Charges from +3 to −3 were calculated, in a supercell of 48 atoms whose images lie 10.3 Å apart. There, at one mean-value k-point, away from Γ, VASP relaxed 23 defect structures with PBEsol, and then, with r²SCAN, the best at each charge that the defect held. A relaxation stops, often at its first step in the second functional, once it is predicted to gain under 4 meV more in the first or 8 meV in the second, and that gain is counted. One that runs out of steps may have up to 50 meV left. The size correction (after Kumagai and Oba) uses a static permittivity of 12.2 to 12.3 by axis. Of two sites it is on the one that is lowest at a charge of +3, by 0.08 eV in PBEsol. Its other charges were started only there, and on another site its levels may differ.", "VASP then ran DD-RSH-CAM on five of the defect's structures and on the perfect cell, with the atoms held. Those are the states that were stable in r²SCAN or might become so, and the hybrid hasn't tested any other charge. The valence-band top is the perfect cell's highest level, moved by r²SCAN's step from its k-point to the true top, and the gap of 1.8 eV is DD-RSH-CAM's by our DFT code. DD-RSH-CAM's share of exact exchange falls from 100% at short range to 9% at long range, which is the inverse of the crystal's electronic permittivity, and is half way between at 0.4 Å.", "As the Fermi level rises through the gap, the defect's charge goes from +1 to 0, then −1. (+1/0) lies 0.64 eV above the valence-band top and 1.16 eV below the conduction-band bottom. (0/−1) lies 0.72 eV above the valence-band top and 1.07 eV below the conduction-band bottom.", "Counting from the valence-band top, the study from r²SCAN's energies, in HSE06's gap of 1.8 eV, has (+1/0) at 0.65 eV; (0/−1) at 0.77 eV; (−1/−2) at 1.44 eV. That puts (+1/0) 1.14 eV, (0/−1) 1.02 eV and (−1/−2) 0.35 eV below HSE06's conduction-band bottom.", "At a charge of +1, its 2 nearest Si (at first 2.36 Å away) move about 0.2 Å inwards, and its 2 nearest Zn (at first 2.44 Å away) move about 0.25 Å outwards. At a charge of 0, with one unpaired electron and 47% of the atoms' spin on two Si, its 2 nearest Si (at first 2.36 Å away) move about 0.25 Å inwards, and its 2 nearest Zn (at first 2.44 Å away) move about 0.15 Å outwards. At a charge of −1, one Zn atom nearby moves 1.5 Å towards the site, and then has 2 Si at 2.48 to 2.65 Å, 1 As at 2.81 Å and 1 P at 2.83 Å.", "The charge 0 is stable by only 0.04 eV, which is within this method's error, so it may not be stable at all."]}, "run_times": {"this_property": ["Our DFT code, r²SCAN DFPT permittivity and Born charges with their ground state (8 atoms, 128 k-points, 9×9×9 k-mesh for the density and further k-points of its own for the field's response): 89 s on 16 vCPUs (AMD EPYC).", "Our DFT code, RPA@r²SCAN dielectric matrix at one q-point with its ground state (8 atoms, 4 k-points, 694 empty bands, 150 eV screening cutoff): 12 s on 16 vCPUs (AMD EPYC).", "Our DFT code, DD-RSH-CAM single point (8 atoms, 5×5×5 k-mesh): 1.8 min on 16 vCPUs (AMD EPYC).", "Our DFT code, DD-RSH-CAM's screened stand-in single point with band energies (8 atoms, 5×5×5 k-mesh, bands at 3 k-points): 2.4 min on 16 vCPUs (AMD EPYC).", "Our DFT code, r²SCAN single point (8 atoms, 60 k-points): 9 s on 4 vCPUs (AMD EPYC).", "Our DFT code, HSE06 single point with band energies (8 atoms, 5×5×5 k-mesh, bands at 3 k-points): 1.8 min on 16 vCPUs (AMD EPYC).", "Our DFT code, r²SCAN single point with band energies (8 atoms, 135 k-points, bands at 4 k-points): 13 s on 4 vCPUs (AMD EPYC).", "Our DFT code, r²SCAN DFPT Γ-point phonons, permittivity and Born charges with their ground state (8 atoms, 128 k-points, 9×9×9 k-mesh for the density and further k-points of its own for the field's response): 88 s on 16 vCPUs (AMD EPYC).", "pydefect, finite-size charge corrections, 28 runs: 1 to 2 s each on 4 vCPUs, summing to 54 s.", "Its runs, timed or not, include those on the perfect crystal, and the semilocal search for the defect's structures."]}}